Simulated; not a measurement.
{"formula": "La2Si2O7", "space_group": "P1", "property": "electronic permittivity and Born charges", "method": {"name": "HSE06 perturbation theory, with the ions held, on the structure from r²SCAN", "program": "dft", "known_error": "In our tests of HSE06 on 19 crystals without moments, the electronic permittivity was typically 2% from the measured one, and at worst 35% too low."}, "notes": ["The indices and the reflectance, at normal incidence, hold well below the gap and above the vibrations, and the polarisability is by Clausius and Mossotti's relation. A single permittivity is a mean over directions, and the single index and the reflectance follow from the mean electronic permittivity. The principal indices are listed lowest first, and the birefringence is their spread.", "Tensors have x along a and y in the plane of a and b, and a Born tensor is that of the atom at its site's listed position, with a row for each direction of the field. An element's sites are numbered in the structure's order.", "The structure's stability wasn't tested in HSE06.", "The remaining notes are on the crystal's structure and ground state.", "The gap in r²SCAN is typically 20 to 30% too narrow, by our tests."], "caution": "The crystal's structure or ground state is in some doubt; see the notes after the results.", "structure": {"cell": {"a": 6.768, "b": 6.952, "c": 6.988, "alpha": 63.68, "beta": 88.03, "gamma": 88.82}, "sites": [["La", "1a", 0, 0, 0], ["La", "1a", 0.0624, 0.5271, 0.481], ["La", "1a", 0.3081, 0.003, 0.4921], ["La", "1a", 0.5745, 0.4412, 0.8538], ["Si", "1a", 0.1111, 0.4818, 0.9661], ["Si", "1a", 0.4614, 0.8725, 0.0539], ["Si", "1a", 0.5766, 0.4371, 0.3561], ["Si", "1a", 0.8082, 0.0183, 0.497], ["O", "1a", 0.0267, 0.6077, 0.0987], ["O", "1a", 0.2397, 0.6227, 0.7421], ["O", "1a", 0.2565, 0.2794, 0.0967], ["O", "1a", 0.3138, 0.9631, 0.857], ["O", "1a", 0.3205, 0.8202, 0.2652], ["O", "1a", 0.3667, 0.3552, 0.4779], ["O", "1a", 0.5556, 0.6257, 0.107], ["O", "1a", 0.6385, 0.0407, 0.01], ["O", "1a", 0.6437, 0.8488, 0.6441], ["O", "1a", 0.6755, 0.2317, 0.3233], ["O", "1a", 0.7085, 0.5079, 0.4982], ["O", "1a", 0.9316, 0.3906, 0.874], ["O", "1a", 0.9541, 0.9165, 0.3747], ["O", "1a", 0.9636, 0.1155, 0.6073]], "relaxed_in": "r²SCAN", "starting_structure": "a guess, made by putting other elements into another crystal's structure, and relaxing or resizing it with learned potentials"}, "values": {"electronic_permittivity": 3.26, "refractive_index": 1.81, "principal_refractive_indices": [1.794, 1.797, 1.824], "birefringence": 0.03, "reflectance_below_the_gap": 0.082, "electronic_polarisability_Å3_per_formula_unit": 15.1, "electronic_permittivity_tensor": [[3.31, -0.04, -0.02], [-0.04, 3.24, 0.02], [-0.02, 0.02, 3.23]], "born_charges_e": [{"site": "La1", "mean": 4.05, "tensor": [[4.21, -0.46, 0.03], [-0.42, 3.89, 0.12], [0.01, -0.01, 4.04]]}, {"site": "La2", "mean": 4.03, "tensor": [[4.33, -0.03, -0.2], [0.03, 3.83, -0.03], [-0.23, 0.05, 3.93]]}, {"site": "La3", "mean": 4.06, "tensor": [[3.62, 0.14, 0.16], [0.18, 4.23, 0.12], [0.21, 0.21, 4.33]]}, {"site": "La4", "mean": 4.13, "tensor": [[4.39, -0.37, -0.33], [-0.31, 3.98, -0.09], [-0.24, -0.16, 4.04]]}, {"site": "Si1", "mean": 3.15, "tensor": [[2.96, 0.04, 0.05], [-0.08, 3.31, 0.39], [-0.09, 0.37, 3.18]]}, {"site": "Si2", "mean": 3.34, "tensor": [[3.52, 0.17, -0.07], [0.03, 3.28, -0.18], [-0.15, -0.32, 3.23]]}, {"site": "Si3", "mean": 3.3, "tensor": [[3.44, 0.03, 0.16], [-0.02, 3.26, -0.09], [0.23, -0.09, 3.2]]}, {"site": "Si4", "mean": 3.31, "tensor": [[3.84, -0.02, -0.08], [-0.06, 3.33, -0.03], [-0.11, 0.22, 2.75]]}, {"site": "O1", "mean": -2.1, "tensor": [[-1.32, 0.22, 0.07], [0.3, -2.72, -0.5], [0.11, -0.5, -2.28]]}, {"site": "O2", "mean": -2.18, "tensor": [[-2.09, -0.15, 0.06], [-0.16, -1.94, 0.34], [0.06, 0.23, -2.52]]}, {"site": "O3", "mean": -2.05, "tensor": [[-2.04, 0.1, -0.11], [0.11, -1.87, 0.35], [-0.12, 0.41, -2.24]]}, {"site": "O4", "mean": -2.1, "tensor": [[-2.31, 0.2, -0.15], [0.21, -1.43, -0.38], [-0.13, -0.35, -2.55]]}, {"site": "O5", "mean": -2.14, "tensor": [[-2.0, -0.04, 0.39], [0.01, -2.02, -0.31], [0.42, -0.29, -2.4]]}, {"site": "O6", "mean": -2.11, "tensor": [[-2.65, 0.13, 0.3], [0.17, -2.25, 0.01], [0.28, 0.04, -1.42]]}, {"site": "O7", "mean": -1.99, "tensor": [[-1.35, 0.37, -0.17], [0.34, -2.44, 0.26], [-0.18, 0.22, -2.19]]}, {"site": "O8", "mean": -2.12, "tensor": [[-2.78, -0.31, 0.14], [-0.25, -2.18, 0.36], [0.14, 0.41, -1.39]]}, {"site": "O9", "mean": -2.03, "tensor": [[-2.4, -0.22, 0.23], [-0.23, -1.97, 0.56], [0.27, 0.51, -1.73]]}, {"site": "O10", "mean": -1.98, "tensor": [[-1.94, 0.57, -0.29], [0.53, -2.3, 0.34], [-0.29, 0.31, -1.68]]}, {"site": "O11", "mean": -2.07, "tensor": [[-2.63, -0.29, -0.05], [-0.27, -1.51, -0.46], [-0.04, -0.43, -2.07]]}, {"site": "O12", "mean": -2.22, "tensor": [[-2.69, -0.15, -0.21], [-0.2, -2.1, -0.06], [-0.15, -0.02, -1.88]]}, {"site": "O13", "mean": -2.17, "tensor": [[-1.98, 0.39, 0.25], [0.41, -2.26, -0.42], [0.24, -0.46, -2.26]]}, {"site": "O14", "mean": -2.12, "tensor": [[-2.14, -0.32, -0.2], [-0.33, -2.12, -0.31], [-0.24, -0.36, -2.09]]}]}, "measured": ["Measured on La2Si2O7 (phase not stated): refractive index 1.752 (at 589 nm, least principal value).", "Measured on La2Si2O7 (phase not stated): refractive index 1.762 (at 589 nm, greatest principal value)."], "ground_state": {"method": "r²SCAN", "program": "dft", "energy_above_hull_meV_per_atom": 18, "magnetic_order": "none"}, "notes_on_the_results": {"notes": ["The remaining notes are on the crystal's structure and ground state.", "The crystal lies 18 meV per atom above another structure of this formula, in space group P4_1."]}, "run_times": {"this_property": ["HSE06 single point (22 atoms, 12 k-points): 18 s on 16 vCPUs (AMD EPYC).", "HSE06 DFPT permittivity and Born charges with their ground state (22 atoms, 12 k-points): 7.4 min on 16 vCPUs (AMD EPYC).", "Together these used 2.0 vCPU-hours."]}}